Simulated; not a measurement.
{"formula": "LaGaBiSb", "space_group": "C222_1", "property": "relaxed structure and formation energy", "method": {"name": "r²SCAN+rVV10", "program": "dft"}, "notes": ["A learned potential took the relaxation's first steps, and DFT finished it. No distortion of lower symmetry was looked for, except any that an order of spins or orbitals brings, so the crystal may be unstable against one.", "The hull is built from a list of measured and predicted phases of these elements, in the same method. Most of those were relaxed by a learned potential and then loosely by DFT, which in a few left the potential's cell as it was.", "Without spin–orbit coupling, which lowers free atoms of Tl, Pb, Bi and Po, the cohesive energy is too high.", "The states at the Fermi level are averaged over about 0.1 eV.", "Our list of phases has no other structure of this formula, so none was compared."], "structure": {"cell": {"a": 4.422, "b": 23.191, "c": 4.463}, "sites": [["La", "4b", 0, 0.1336, 0.25], ["Ga", "4a", 0.1483, 0, 0], ["Bi", "4b", 0, 0.7505, 0.25], ["Sb", "4b", 0, 0.4135, 0.25]], "relaxed_in": "r²SCAN+rVV10", "before_relaxation": {"source": "a calculated one, made by putting other elements into a structure from the Materials Project or the Crystallography Open Database and relaxing it with the learned potential PET-OMat", "space_group": "C222_1", "cell": {"a": 4.49, "b": 23.24, "c": 4.508}, "sites": [["La", "4b", 0, 0.1338, 0.25], ["Ga", "4a", 0.1556, 0, 0], ["Bi", "4b", 0, 0.7503, 0.25], ["Sb", "4b", 0, 0.4105, 0.25]]}}, "values": {"formation_energy_eV_per_atom": -0.765, "energy_above_hull_meV_per_atom": 14, "cohesive_energy_eV_per_atom": 3.92, "band_gap_eV": 0.0, "states_at_fermi_level_per_eV_per_atom": 0.17, "unenhanced_sommerfeld_coefficient_mJ_per_K2_per_mol_of_atoms": 0.4, "density_g_per_cm3": 7.83, "volume_Å3_per_atom": 28.6, "magnetic_order": "none", "formation_energy_with_spin_orbit_eV_per_atom": -0.761, "band_gap_with_spin_orbit_eV": 0.0, "states_at_fermi_level_with_spin_orbit_per_eV_per_atom": null, "dimensions_of_bonding": 3, "is_polar": false, "nearest_neighbours_Å": {"Ga–Ga": 2.59, "Ga–Sb": 2.77, "Bi–Bi": 3.14, "La–Sb": 3.33}, "neighbours": {"La": "4 Sb at 3.33 Å, 2 Ga at 3.36 Å and 4 Bi (2 at 3.49 and 2 at 3.50 Å)", "Ga": "2 Ga at 2.59 Å, 2 Sb at 2.77 Å and 2 La at 3.36 Å", "Bi": "4 Bi at 3.14 Å and 4 La (2 at 3.49 and 2 at 3.50 Å)", "Sb": "2 Ga at 2.77 Å (87° apart) and 4 La at 3.33 Å"}, "lowest_mixture_of_other_formulas": [{"formula": "LaGaBi2", "space_group": "P6/mmm", "share_of_atoms": 0.5, "formation_energy_eV_per_atom": -0.695, "structure_is_from": "the Materials Project"}, {"formula": "GaSb", "space_group": "F-43m", "share_of_atoms": 0.25, "formation_energy_eV_per_atom": -0.206, "structure_is_from": "the Materials Project"}, {"formula": "LaSb", "space_group": "Fm-3m", "share_of_atoms": 0.25, "formation_energy_eV_per_atom": -1.52, "structure_is_from": "the Materials Project"}], "energy_above_that_mixture_meV_per_atom": 14}, "notes_on_the_results": {"notes": ["The values with spin–orbit coupling rest on a further run, with no atom moved. All the others leave it out. Its states at the Fermi level have no value with spin–orbit coupling, since the further runs, on their own k-points, don't agree well enough with the ground state.", "The formation energy is relative to double hcp La, α-Ga, rhombohedral Bi and rhombohedral Sb.", "No moments survive from a start with parallel spins.", "It has no gap, as the valence and conduction bands overlap, by at least 0.34 eV.", "With spin–orbit coupling it has no gap, as the valence and conduction bands overlap by at least 0.07 eV. Without it there is none, as they overlap by at least 0.34 eV. The two overlaps come from different k-points, so a change in them needn't all be the coupling's."], "on_the_method": {"known_error": "On compounds with a large volume per atom in our tests, it missed measured formation enthalpies by 0.06 eV per atom and volumes by 1.7% on average. Its competing phases and elements may have used any of our builds. Put on one zero, their energies agreed within 0.13 meV per atom in nine of ten, but about one magnetic run in fifty ended in another state."}}, "run_times": {"relaxation_and_ground_state": ["r²SCAN+rVV10 single point, 3 runs (8 atoms): from 17 s (160 k-points, light settings) to 25 s (160 k-points, spin-polarised, light settings) on 4 vCPUs (AMD EPYC), summing to 65 s.", "r²SCAN+rVV10 single point (8 atoms, 432 k-points): 11 s on 16 vCPUs (AMD EPYC).", "r²SCAN+rVV10 relaxation, 2 runs (8 atoms): 16 s (243 k-points, 6 steps) and 19 s (432 k-points, 4 steps) on 16 vCPUs (AMD EPYC).", "r²SCAN+rVV10 single point with band energies, 4 runs (8 atoms, 243 k-points): from 11 s (bands at 52 k-points) to 30 s (bands at 588 k-points) on 16 vCPUs, summing to 65 s.", "r²SCAN+rVV10 single point with density of states (8 atoms, 100 k-points, 800-point k-mesh for the density of states): 18 s on 16 vCPUs (AMD EPYC).", "r²SCAN+rVV10+SOC single point with density of states (8 atoms, 100 k-points, 800-point k-mesh for the density of states): 2.1 min on 16 vCPUs (AMD EPYC).", "r²SCAN+rVV10+SOC single point with band energies (8 atoms, 100 k-points, bands at 14 k-points): 17 s on 16 vCPUs (AMD EPYC).", "Together these used 77 vCPU-minutes."]}}